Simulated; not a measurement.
{"material": "amorphous SiO₂/largely crystalline HfO₂ with an oxide layer of 50% Hg and 50% Zr", "family": "dipole layers between amorphous silica and largely crystalline hafnia", "design": {"dopant": "Zr", "codopant": "Hg", "share": 50}, "added_cations_1e14_per_cm2": {"Hg": 3.63, "Zr": 3.63}, "method": "Learned potentials made this structure. NEP89 quenched the two films, and PET-MAD relaxed them, and then, with every mass set to 25 u, melted the middle of the stack at 5000 K, held it at 3200 K for 4.5 ps, cooled it to 1400 K in 9 ps and then to 100 K, and relaxed it. r²SCAN at 500 eV (PAW, Γ point, dipole correction) then relaxed it for up to 12 steps, towards 0.12 eV/Å. Atoms tagged 0 stayed where the potentials put them, and those tagged 2 moved as one body. The undoped stacks' and crystalline oxides' values were calculated beforehand in the DFT code, with the same PAW files. A threshold shift is the vacuum step of a blank, which is the same stack with a layer of HfO₂, less this stack's.", "check_against_measurements": "This method missed its check: for six elements, differences between mean shifts were 0.32 V off, where 0.25 was allowed and predicting no change gives 0.44. That supports a large change's direction, and not its size. The other quantities are unchecked. No measured shift was compared for Hg. No measured shift was compared for Zr.", "limits": "There is no silicon channel, gate metal or fixed charge, and the layer was put at the interface by hand. The potentials have no explicit long-range electrostatics. PET-MAD's energies favour large dipoles more than r²SCAN's do, so it probably exaggerates differences between layers. The slab's free faces can set its gap. The melt's height is fixed by an assumed volume for each oxide, which the added thickness mostly repeats.", "note": "This is one small glass. Its step scatters from glass to glass by 0.6 to 1.2 V, depending on the layer, so only the mean of many is a prediction. A state's shares are as the DFT code divides it among the atoms, and another division would give other shares.", "zero_of_the_shifts": "The blank only adds HfO₂ to HfO₂, which should shift nothing, yet its vacuum step lies 0.26 ± 0.05 V from that of the stack with no layer, for an unknown cause. So the zero of these shifts is unsure by about that much, and those from the blank were mostly more negative than the measured ones.", "left_out_of_the_mean_because": "the gap was under 0.2 eV", "r2SCAN": {"vacuum_step_hafnia_less_silica_eV": -0.151, "slab_gap_eV": 0.038, "highest_filled_state_shares": {"O": 0.95, "Si": 0.0, "Hf": 0.04, "Zr": 0.0, "Hg": 0.01}, "lowest_empty_state_shares": {"O": 0.95, "Si": 0.0, "Hf": 0.04, "Zr": 0.0, "Hg": 0.01}, "threshold_shift_V": -0.303, "largest_force_left_eV_per_angstrom": 0.102, "dopants": {"Hg": {"effective_coordination_number": 1.6, "oxygen_bond_angstrom": 2.106, "share_of_its_oxygens_on_Si": 0.71, "share_of_its_oxygens_on_Hf": 0.29}, "Zr": {"effective_coordination_number": 5.14, "oxygen_bond_angstrom": 2.065, "share_of_its_oxygens_on_Si": 0.21, "share_of_its_oxygens_on_Hf": 0.84}}, "Si_O_Si_bridges": 43, "oxygens_on_one_Si": 10, "O_O_bonds": 0}, "structure_from_the_learned_potentials": {"cell_angstrom": [10.5, 10.5, 30.0], "elements": "O O Si Si Si O O O Si O O Si O O Si O Si O Si Si O O O O O Si O Si O O O O Si O Si Si O O Si O O O O Si O O O O O O Si O O Si O O O O O O Si O Si O Si Si O O O Si Si O O O O O O O Hf O O Hf O Hf O Hf Hf O Hf O Hf Hf O O Hf O O O Hf O O O O O O Hf O O Hf O O Hf O O Hf O Hf O Hf O Hf Hf Hf O Hf O Hf O O O Hf O O O O O O O O O Hf O O Hf O O O O O O O O O O O O Zr Hg Hg Zr Hg Zr Hg Zr", "tags": "11100011100110011011101000011110000000100010011110101111001111101011100022111121112122111221121122212221122111211111211112212211121212112211111211111111111111111111", "positions_angstrom": [[5.508, 9.38, 11.138], [9.95, 0.872, 10.72], [2.651, 3.757, 11.163], [5.177, 0.056, 7.231], [10.236, 8.836, 7.616], [8.065, 0.122, 8.93], [6.386, 2.792, 12.926], [1.859, 7.248, 13.616], [7.464, 1.941, 12.068], [1.141, 4.42, 8.01], [4.697, 5.555, 6.05], [0.565, 0.642, 11.911], [2.341, 3.292, 18.583], [2.021, 5.082, 5.645], [1.091, 3.98, 6.444], [4.038, 3.358, 11.847], [7.784, 7.265, 13.569], [6.965, 6.523, 7.193], [9.163, 10.146, 10.009], [6.145, 5.602, 9.744], [1.059, 6.416, 9.714], [5.476, 10.496, 8.794], [7.636, 6.359, 9.553], [4.266, 1.364, 6.831], [8.49, 2.088, 7.201], [3.159, 6.142, 6.176], [2.283, 10.496, 5.86], [5.446, 0.278, 10.354], [1.605, 4.249, 12.321], [1.925, 2.526, 10.424], [5.222, 6.872, 10.199], [9.384, 10.019, 6.82], [2.674, 8.983, 6.374], [4.204, 9.258, 6.951], [2.622, 1.268, 6.844], [8.585, 3.684, 6.857], [8.774, 4.814, 8.037], [2.877, 6.382, 7.763], [2.505, 1.086, 10.001], [6.706, 0.15, 6.624], [2.934, 7.616, 5.492], [1.292, 8.655, 7.205], [4.314, 7.052, 15.035], [8.154, 0.487, 7.352], [1.854, 2.555, 6.265], [8.47, 9.326, 11.228], [3.018, 4.785, 9.961], [7.205, 6.718, 14.975], [6.2, 4.582, 10.996], [9.471, 7.399, 7.424], [5.446, 3.968, 12.325], [7.084, 4.106, 6.266], [8.047, 0.754, 13.017], [1.284, 3.265, 13.657], [6.618, 1.247, 10.863], [4.052, 7.661, 12.39], [10.009, 3.853, 6.011], [5.543, 4.683, 8.414], [3.442, 9.264, 14.506], [8.271, 8.804, 13.877], [8.766, 9.835, 12.76], [6.644, 7.362, 12.417], [3.372, 7.763, 13.86], [2.164, 1.002, 8.403], [5.395, 7.82, 11.519], [2.068, 5.464, 8.826], [0.959, 1.815, 12.924], [1.787, 0.028, 11.015], [5.26, 5.048, 13.468], [8.352, 6.4, 8.056], [6.032, 5.204, 6.94], [10.206, 9.215, 9.197], [9.288, 3.306, 22.864], [1.782, 10.167, 22.245], [7.574, 0.827, 20.746], [7.354, 3.003, 17.904], [5.258, 3.132, 15.706], [2.376, 4.845, 20.621], [3.224, 8.567, 22.693], [1.092, 2.294, 16.459], [7.179, 6.437, 19.181], [0.532, 0.08, 20.438], [9.866, 8.65, 24.508], [5.811, 3.495, 21.787], [1.812, 1.572, 24.17], [2.993, 1.53, 22.507], [8.005, 9.224, 18.917], [5.006, 5.588, 21.693], [6.617, 4.554, 18.866], [4.042, 3.349, 22.659], [8.599, 1.387, 22.659], [2.798, 8.502, 19.138], [10.028, 3.099, 18.586], [6.723, 4.723, 23.404], [5.834, 10.475, 21.546], [4.848, 4.161, 19.469], [9.678, 7.0, 22.622], [7.125, 7.713, 24.435], [5.85, 6.587, 23.483], [1.9, 10.496, 18.86], [9.793, 10.142, 22.368], [1.417, 3.522, 22.37], [1.893, 8.618, 24.323], [6.708, 2.14, 22.821], [1.015, 8.617, 20.261], [0.539, 6.893, 24.083], [1.636, 6.782, 22.385], [6.851, 8.439, 17.242], [5.555, 7.232, 20.472], [4.406, 6.903, 18.782], [1.805, 4.997, 24.393], [3.492, 1.233, 19.287], [9.223, 5.161, 16.751], [10.497, 3.759, 14.486], [8.438, 1.871, 19.285], [6.415, 9.035, 20.114], [8.632, 5.21, 22.624], [1.645, 6.706, 18.727], [0.786, 3.533, 20.26], [4.1, 10.009, 20.044], [10.262, 7.1, 19.96], [2.936, 5.143, 22.684], [0.424, 3.355, 24.064], [3.611, 9.045, 17.318], [8.295, 8.51, 23.03], [9.808, 1.39, 24.352], [3.146, 5.282, 18.808], [7.471, 3.69, 20.517], [4.304, 1.559, 17.484], [7.292, 10.303, 23.028], [5.101, 5.111, 15.458], [9.829, 5.181, 24.404], [9.951, 1.89, 20.885], [5.309, 8.358, 22.246], [7.297, 6.82, 21.971], [3.457, 7.699, 20.875], [3.854, 6.733, 23.745], [4.22, 10.491, 22.931], [8.525, 1.837, 15.959], [8.92, 8.45, 20.598], [9.865, 3.308, 16.446], [4.807, 1.734, 20.885], [9.583, 0.12, 18.953], [0.6, 10.24, 23.958], [3.462, 4.87, 16.727], [8.631, 2.901, 11.523], [9.102, 6.52, 13.004], [9.992, 5.162, 20.713], [9.33, 7.701, 18.172], [5.828, 10.498, 15.556], [7.21, 0.518, 18.13], [4.031, 1.031, 10.47], [6.331, 5.393, 16.973], [2.646, 3.186, 14.507], [2.005, 1.712, 20.706], [10.395, 9.988, 12.861], [5.104, 8.792, 16.167], [1.601, 9.593, 15.505], [8.895, 4.688, 12.3], [7.963, 6.656, 16.982], [1.377, 6.883, 11.661], [2.998, 2.882, 16.511], [9.909, 0.214, 16.012], [6.398, 1.594, 16.549]]}, "structure_after_r2SCAN": {"cell_angstrom": [10.5, 10.5, 30.0], "elements": "O O Si Si Si O O O Si O O Si O O Si O Si O Si Si O O O O O Si O Si O O O O Si O Si Si O O Si O O O O Si O O O O O O Si O O Si O O O O O O Si O Si O Si Si O O O Si Si O O O O O O O Hf O O Hf O Hf O Hf Hf O Hf O Hf Hf O O Hf O O O Hf O O O O O O Hf O O Hf O O Hf O O Hf O Hf O Hf O Hf Hf Hf O Hf O Hf O O O Hf O O O O O O O O O Hf O O Hf O O O O O O O O O O O O Zr Hg Hg Zr Hg Zr Hg Zr", "tags": "11100011100110011011101000011110000000100010011110101111001111101011100022111121112122111221121122212221122111211111211112212211121212112211111211111111111111111111", "positions_angstrom": [[5.497, 9.435, 11.12], [9.904, 0.888, 10.692], [2.609, 3.77, 11.147], [5.177, 0.056, 7.231], [10.236, 8.836, 7.616], [8.065, 0.122, 8.93], [6.35, 2.902, 12.943], [1.716, 7.426, 13.517], [7.395, 2.01, 12.067], [1.141, 4.42, 8.01], [4.697, 5.555, 6.05], [0.497, 0.648, 11.884], [2.138, 3.677, 18.451], [2.021, 5.082, 5.645], [1.091, 3.98, 6.444], [3.972, 3.355, 11.87], [7.65, 7.307, 13.446], [6.965, 6.523, 7.193], [9.148, 10.136, 9.996], [6.108, 5.634, 9.723], [1.023, 6.411, 9.665], [5.476, 10.496, 8.794], [7.615, 6.363, 9.55], [4.266, 1.364, 6.831], [8.49, 2.088, 7.201], [3.159, 6.142, 6.176], [2.283, 10.496, 5.86], [5.412, 0.328, 10.34], [1.523, 4.288, 12.262], [1.88, 2.543, 10.408], [5.154, 6.913, 10.109], [9.384, 10.019, 6.82], [2.674, 8.983, 6.374], [4.204, 9.258, 6.951], [2.622, 1.268, 6.844], [8.585, 3.684, 6.857], [8.774, 4.814, 8.037], [2.877, 6.382, 7.763], [2.467, 1.101, 10.0], [6.706, 0.15, 6.624], [2.934, 7.616, 5.492], [1.292, 8.655, 7.205], [4.189, 7.398, 14.903], [8.154, 0.487, 7.352], [1.854, 2.555, 6.265], [8.416, 9.348, 11.212], [3.014, 4.799, 9.965], [6.986, 6.733, 14.814], [6.123, 4.625, 10.987], [9.471, 7.399, 7.424], [5.362, 4.036, 12.315], [7.084, 4.106, 6.266], [7.981, 0.808, 13.01], [1.142, 3.307, 13.562], [6.552, 1.324, 10.865], [3.925, 7.794, 12.269], [10.009, 3.853, 6.011], [5.543, 4.683, 8.414], [3.217, 9.539, 14.288], [8.121, 8.835, 13.828], [8.68, 9.875, 12.737], [6.536, 7.366, 12.295], [3.203, 8.009, 13.706], [2.164, 1.002, 8.403], [5.292, 7.874, 11.42], [2.068, 5.464, 8.826], [0.831, 1.847, 12.885], [1.747, 0.05, 11.027], [5.09, 5.181, 13.381], [8.352, 6.4, 8.056], [6.032, 5.204, 6.94], [10.206, 9.215, 9.197], [8.787, 3.757, 22.743], [1.281, 10.618, 22.124], [7.019, 1.492, 20.629], [6.857, 3.308, 18.086], [5.049, 3.537, 15.632], [1.986, 5.242, 20.432], [2.724, 9.018, 22.573], [0.987, 2.844, 16.527], [6.809, 7.028, 19.046], [0.143, 0.486, 20.35], [9.366, 9.101, 24.388], [5.316, 3.988, 21.683], [1.312, 2.023, 24.049], [2.493, 1.981, 22.386], [7.576, 9.437, 18.748], [4.503, 6.07, 21.615], [6.389, 5.038, 18.918], [3.541, 3.8, 22.539], [8.098, 1.838, 22.538], [2.407, 8.954, 18.975], [9.691, 3.442, 18.456], [6.222, 5.174, 23.283], [5.336, 10.935, 21.417], [4.58, 4.722, 19.445], [9.178, 7.451, 22.502], [6.624, 8.164, 24.314], [5.349, 7.038, 23.362], [1.509, 10.919, 18.741], [9.292, 10.593, 22.248], [0.916, 3.973, 22.249], [1.393, 9.069, 24.203], [6.207, 2.62, 22.763], [0.649, 9.034, 20.14], [0.038, 7.344, 23.963], [1.135, 7.233, 22.264], [6.548, 8.729, 16.933], [5.136, 7.694, 20.386], [4.038, 7.403, 18.657], [1.304, 5.448, 24.272], [3.086, 1.667, 19.168], [9.072, 5.547, 16.581], [10.346, 3.823, 14.372], [8.126, 2.085, 19.1], [6.045, 9.494, 20.041], [8.132, 5.661, 22.504], [1.325, 7.125, 18.563], [0.353, 3.958, 20.169], [3.717, 10.424, 19.908], [9.939, 7.501, 19.83], [2.435, 5.594, 22.564], [-0.076, 3.806, 23.943], [3.238, 9.494, 17.142], [7.794, 8.961, 22.909], [9.308, 1.841, 24.231], [2.844, 5.754, 18.654], [7.078, 4.626, 20.754], [4.099, 1.963, 17.452], [6.791, 10.754, 22.907], [5.067, 5.538, 15.331], [9.328, 5.632, 24.284], [9.512, 2.284, 20.745], [4.808, 8.809, 22.126], [6.792, 7.322, 21.861], [2.987, 8.13, 20.757], [3.354, 7.184, 23.624], [3.72, 10.942, 22.811], [8.277, 2.275, 16.073], [8.538, 8.792, 20.444], [9.675, 3.71, 16.356], [4.314, 2.197, 20.782], [9.184, 0.352, 18.881], [0.1, 10.691, 23.837], [3.344, 5.311, 16.61], [8.576, 2.934, 11.498], [8.996, 6.574, 12.955], [9.651, 5.587, 20.536], [9.038, 8.029, 18.024], [5.491, 10.95, 15.449], [6.895, 0.75, 17.969], [3.991, 1.056, 10.453], [6.214, 5.67, 16.948], [2.476, 3.193, 14.449], [1.562, 2.145, 20.564], [10.312, 10.005, 12.841], [4.754, 9.238, 16.0], [1.385, 9.996, 15.325], [8.801, 4.75, 12.22], [7.729, 6.993, 16.814], [1.299, 6.965, 11.576], [2.971, 3.331, 16.388], [9.684, 0.594, 15.98], [6.122, 1.982, 16.496]]}, "run_times": ["melt and quench of 2 cells with the learned potential PET-MAD, 64 runs (164 atoms): 2,432 to 6,068 s each on 4 vCPUs (AMD EPYC, Intel Xeon).", "r²SCAN relaxation, 117 runs (164 atoms): 139 to 2,108 s each on 16 vCPUs (AMD EPYC, Intel Xeon).", "HSE06 single point, 2 runs (164 atoms): 415 to 482 s each on 16 vCPUs (AMD EPYC)."]}